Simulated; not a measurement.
{"formula": "KLi6IrO6", "space_group": "R-3m", "property": "refractive index and optical absorption", "method": {"name": "r²SCAN by independent particles, moved to HSE06's gap, without excitons, local fields, phonons or spin–orbit coupling", "program": "dft", "known_error": "We have no test on magnets, and in our tests on 54 other crystals with direct gaps over 1.2 eV, it missed the refractive index measured below the gap by 3% on average."}, "notes": ["Spin–orbit coupling, which is left out, may change the gap and this spectrum.", "The onsets share the error of HSE06's gap. In our one test on a magnet of a 4d or 5d metal HSE06's gap was about 2 eV wider than the measured one, and in 44 magnetic insulators of 3d metals it missed by 0.7 eV on average.", "The remaining notes are on the crystal's structure and ground state.", "The ground state's two gaps alone don't show whether spin–orbit coupling has inverted the bands.", "The magnetic orders were compared without spin–orbit coupling, which is strong on Ir, and can change which is lowest.", "r²SCAN can choose the wrong magnetic order, or give one to a crystal that really has none."], "caution": "Some of these results are doubtful; see the notes after them.", "values": {"refractive_index_at_long_wavelengths": 2.06, "electronic_permittivity": 4.26, "refractive_index_at_589_nm": 2.27, "refractive_index_at_589_nm_by_polarisation": {"across c": 2.34, "along c": 2.14}, "birefringence_at_long_wavelengths": 0.153, "birefringence_at_589_nm": 1.219, "abbe_number": null, "onset_of_direct_absorption_at_1_per_μm_eV": 1.8, "onset_above_band_gap_eV": 0.09, "onset_of_direct_absorption_at_10_per_μm_eV": 1.83, "direct_absorption_at_589_nm_per_μm": 5.9, "efficiency_of_an_ideal_solar_cell_0.5_μm_thick_by_direct_absorption_percent": 19.3}, "structure": {"cell": {"a": 8.161, "c": 7.107}, "sites": [["K", "3a", 0, 0, 0], ["Li", "18g", 0.3393, 0, 0.5], ["Ir", "3b", 0, 0, 0.5], ["O", "18h", 0.1177, 0.8823, 0.6565]], "relaxed_in": "r²SCAN", "starting_structure": "a calculated one from the Materials Project"}, "ground_state": {"method": "r²SCAN", "program": "dft", "energy_above_hull_meV_per_atom": 0, "magnetic_order": "antiferromagnetic"}, "notes_on_the_results": {"notes": ["Every transition is moved up by 1.31 eV, which makes the least direct gap 1.71 eV, as in HSE06. That is also its band gap.", "The transition across r²SCAN's least direct gap is forbidden or nearly so: its Kane energy 2|p|²/m is under 0.01 eV. No transition at that point up to 3.0 eV higher has a mean Kane energy of 1 eV.", "The polarisations' onsets lie close together: their spread, from where one reaches 1 per μm to where all do, is 0.04 eV.", "Up to 9 eV, the mean ε₂, smoothed, has 5 peaks, of which the lowest in energy and the most prominent are 2.3 at 1.9 eV, 1.4 at 2.8 eV, 3.5 at 4.5 eV and 4.4 at 7.2 eV.", "Light of 589 nm lies above the direct gap, so the index there is the real part of a complex one, which we haven't tested and which can change fast with the wavelength. The mean index doesn't rise from 656 nm to 486, where it is 2.12 and 2.04, so it has no Abbe number.", "Sunlight (AM1.5G) offers 22.3 mA/cm² above the band gap of 1.71 eV, of which a film 500 nm thick on a mirror, with no reflection at its front, absorbs 15.0. With only the radiative loss of a perfect absorber with that gap, a film's efficiency would be 19.3%. That is as uncertain as the absorption near the edge.", "The shift exceeds the gap that it corrects, so the strength of the absorption near the edge is uncertain. Where that absorption is strong, the index is uncertain too, even at long wavelengths. In a magnet one shift for all transitions is crude, and those within an ion's own shell, which colour many such crystals, are missing. Its magnetic order, with its orbitals, has less symmetry than the given structure, and so adds to any difference between polarisations. Domains, or warmth, would average that part out. If p, d or f levels of Ir form a band edge, spin–orbit coupling mixes them, which can brighten a weak or forbidden transition, though not one that parity forbids.", "The order of its spins splits polarisations that the given structure makes alike, so the spread of the onsets is unsure, and the birefringence may owe something to that order.", "HSE06 can hold up moments and open a false gap in a compound of a 4d or 5d metal that is really a metal, as many ruthenates and molybdates are.", "The remaining notes are on the crystal's structure and ground state.", "A distortion to a lower symmetry strains the crystal by up to 1.4% and shifts atoms by up to 0.03 Å, which is averaged out in the structure that is given.", "Without a U, the gap in r²SCAN of a compound with moments on an open d shell can be several times too narrow.", "By the formula's charges, its Ir has four 5d electrons, and in an octahedron spin–orbit coupling usually leaves such an ion with no moment (J = 0). So the real crystal may well have no moments on Ir, and no order of them. In our tests K₂OsBr₆ and Ba₂YIrO₆ kept their moments even with the coupling, though both are really non-magnetic (Warzanowski et al., doi:10.1103/PhysRevB.108.125120, 2023; and Hammerath et al., arXiv:1707.06027, 2017)."]}, "run_times": {"this_property": ["HSE06 single point with band energies (28 atoms, 36 k-points, bands at 7 k-points, spin-polarised): 48 s on 16 vCPUs (AMD EPYC).", "r²SCAN single point with independent-particle optics, 2 runs (28 atoms, 144 k-points, spin-polarised): 24 s (1 k-point for the optics, 42 empty bands) and 11 min (78 empty bands) on 16 vCPUs (AMD EPYC).", "Together these used 3.2 vCPU-hours."]}}